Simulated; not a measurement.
{"material": "amorphous SiO₂/largely crystalline HfO₂ with an oxide layer of 75% Pr and 25% Sc", "family": "dipole layers between amorphous silica and largely crystalline hafnia", "design": {"dopant": "Pr", "codopant": "Sc", "share": 25}, "added_cations_1e14_per_cm2": {"Pr": 5.44, "Sc": 1.81}, "method": "Learned potentials made this structure. NEP89 quenched the two films, and PET-MAD relaxed them, and then, with every mass set to 25 u, melted the middle of the stack at 5000 K, held it at 3200 K for 4.5 ps, cooled it to 1400 K in 9 ps and then to 100 K, and relaxed it. r²SCAN in our DFT code at 500 eV (PAW, Γ point, dipole correction) then relaxed it for up to 12 steps, towards 0.12 eV/Å. Atoms tagged 0 stayed where the potentials put them, and those tagged 2 moved as one body. The undoped stacks' and crystalline oxides' values were calculated beforehand in our DFT code, with the same PAW files. A threshold shift is the vacuum step of a blank, which is the same stack with a layer of HfO₂, less this stack's. The learned potential is poor for open 4f shells, so it melted La in place of Pr, and only the DFT relaxation tells the two apart. There Pr is trivalent, with its 4f electrons held in the core, so their levels are left out of the gap.", "check_against_measurements": "This method missed its check: for six elements, differences between mean shifts were 0.32 V off, where 0.25 was allowed and predicting no change gives 0.44. That supports a large change's direction, and not its size. The other quantities are unchecked. No measured shift was compared for Pr. Measured with Sc alone, in other stacks: −0.05 V for a whole film of its oxide, with fixed charge taken out (Adachi et al., ECS Transactions 11(4), 157, 2007).", "limits": "There is no silicon channel, gate metal or fixed charge, and the layer was put at the interface by hand. The potentials have no explicit long-range electrostatics. PET-MAD's energies favour large dipoles more than r²SCAN's do, so it probably exaggerates differences between layers. The slab's free faces can set its gap. The melt's height is fixed by an assumed volume for each oxide, which the added thickness mostly repeats.", "note": "This is one small glass. Its step scatters from glass to glass by 0.6 to 1.2 V, depending on the layer, so only the mean of many is a prediction. A state's shares are as our DFT code divides it among the atoms, and another division would give other shares.", "caution": "Some of these results are doubtful; see the notes after them.", "zero_of_the_shifts": "The blank only adds HfO₂ to HfO₂, which should shift nothing, yet its vacuum step lies 0.26 ± 0.05 V from that of the stack with no layer, for an unknown cause. So the zero of these shifts is unsure by about that much, and those from the blank were mostly more negative than the measured ones.", "threshold_shift_of_all_cells_V": {"mean": -0.651, "standard_error": 0.072, "cells": 128, "mean_from_the_stack_with_no_layer": -0.387}, "r2SCAN": {"vacuum_step_hafnia_less_silica_eV": -0.501, "slab_gap_eV": 4.24, "highest_filled_state_shares": {"O": 0.95, "Si": 0.0, "Hf": 0.04, "Pr": 0.01, "Sc": 0.0}, "lowest_empty_state_shares": {"O": 0.51, "Si": 0.01, "Hf": 0.35, "Pr": 0.12, "Sc": 0.01}, "threshold_shift_V": 0.047, "largest_force_left_eV_per_angstrom": 0.064, "dopants": {"Pr": {"effective_coordination_number": 5.68, "oxygen_bond_angstrom": 2.47, "share_of_its_oxygens_on_Si": 0.34, "share_of_its_oxygens_on_Hf": 0.76}, "Sc": {"effective_coordination_number": 4.8, "oxygen_bond_angstrom": 2.068, "share_of_its_oxygens_on_Si": 0.7, "share_of_its_oxygens_on_Hf": 0.3}}, "Si_O_Si_bridges": 41, "oxygens_on_one_Si": 14, "O_O_bonds": 0}, "structure_from_the_learned_potentials": {"cell_angstrom": [10.5, 10.5, 30.0], "elements": "O O Si Si Si O O O Si O O Si O O Si O Si O Si Si O O O O O Si O Si O O O O Si O Si Si O O Si O O O O Si O O O O O O Si O O Si O O O O O O Si O Si O Si Si O O O Si Si O O O O O O O Hf O O Hf O Hf O Hf Hf O Hf O Hf Hf O O Hf O O O Hf O O O O O O Hf O O Hf O O Hf O O Hf O Hf O Hf O Hf Hf Hf O Hf O Hf O O O Hf O O O O O O O O O Hf O O Hf O O O O O Pr O O Pr Pr O Sc Pr O O Pr Sc O Pr O", "tags": "11100011100110011011101000011110000000100010011110101111001111101011100022111121112122111221121122212221122111211111211112212211121212112211111211111111111111111111", "positions_angstrom": [[6.179, 0.139, 11.385], [8.47, 8.89, 11.037], [9.621, 8.264, 16.019], [5.177, 0.056, 7.198], [10.236, 8.836, 7.584], [8.065, 0.122, 8.897], [8.72, 8.561, 17.366], [1.939, 10.19, 10.774], [6.331, 3.138, 11.336], [1.141, 4.42, 7.978], [4.697, 5.555, 6.017], [1.264, 3.166, 12.035], [6.447, 7.467, 11.77], [2.021, 5.082, 5.613], [1.091, 3.98, 6.411], [9.369, 9.656, 15.136], [6.312, 0.847, 12.857], [6.965, 6.523, 7.161], [9.054, 10.002, 10.019], [4.767, 5.141, 9.735], [1.044, 6.3, 9.676], [5.476, 10.496, 8.761], [8.154, 6.691, 9.632], [4.266, 1.364, 6.799], [8.49, 2.088, 7.168], [3.159, 6.142, 6.143], [2.283, 10.496, 5.828], [5.47, 0.848, 10.102], [3.229, 8.044, 14.672], [9.369, 0.835, 10.89], [4.718, 6.737, 10.056], [9.384, 10.019, 6.788], [2.674, 8.983, 6.341], [4.204, 9.258, 6.919], [2.622, 1.268, 6.811], [8.585, 3.684, 6.825], [8.774, 4.814, 8.005], [2.877, 6.382, 7.73], [2.387, 1.067, 10.006], [6.706, 0.15, 6.592], [2.934, 7.616, 5.459], [1.292, 8.655, 7.173], [7.883, 3.164, 11.818], [8.154, 0.487, 7.319], [1.854, 2.555, 6.233], [8.879, 6.333, 12.018], [3.228, 4.646, 9.634], [10.27, 2.5, 12.547], [5.577, 4.52, 11.026], [9.471, 7.399, 7.391], [2.724, 7.07, 13.48], [7.084, 4.106, 6.234], [4.094, 8.882, 11.62], [9.244, 2.42, 11.23], [6.275, 2.263, 9.967], [7.821, 0.907, 13.459], [10.009, 3.853, 5.978], [5.543, 4.683, 8.381], [5.636, 0.013, 14.05], [2.468, 10.369, 13.384], [7.956, 7.355, 11.167], [2.064, 5.886, 14.366], [2.575, 9.412, 12.076], [2.164, 1.002, 8.371], [4.834, 7.429, 11.53], [2.068, 5.464, 8.794], [2.179, 2.742, 13.278], [3.942, 1.263, 10.381], [5.628, 2.345, 12.589], [8.352, 6.4, 8.023], [6.032, 5.204, 6.908], [10.206, 9.215, 9.165], [9.474, 3.259, 22.896], [1.968, 10.12, 22.277], [10.006, 1.857, 20.998], [8.875, 6.942, 15.409], [7.784, 8.88, 20.895], [0.007, 4.005, 18.659], [3.411, 8.52, 22.726], [2.498, 5.012, 20.533], [2.737, 3.169, 18.693], [7.511, 0.015, 15.294], [10.053, 8.603, 24.541], [5.927, 3.684, 21.495], [1.999, 1.525, 24.202], [3.18, 1.483, 22.539], [9.096, 8.458, 19.332], [5.162, 5.675, 21.671], [6.475, 3.26, 16.573], [4.228, 3.302, 22.692], [8.786, 1.34, 22.691], [0.616, 0.264, 20.384], [0.516, 8.725, 20.177], [6.91, 4.676, 23.437], [6.025, 10.313, 21.626], [0.901, 4.715, 11.966], [9.865, 6.953, 22.655], [7.312, 7.666, 24.467], [6.036, 6.54, 23.516], [4.768, 1.298, 20.934], [9.979, 10.094, 22.401], [1.604, 3.475, 22.403], [2.08, 8.571, 24.356], [7.134, 1.784, 21.503], [6.312, 9.154, 16.122], [0.726, 6.846, 24.116], [1.822, 6.735, 22.417], [2.242, 1.607, 20.716], [6.214, 7.301, 20.538], [7.823, 1.561, 16.45], [1.992, 4.95, 24.425], [4.16, 1.724, 19.105], [2.192, 1.726, 15.964], [9.349, 10.426, 19.314], [1.162, 3.006, 17.193], [2.408, 6.809, 18.593], [8.819, 5.163, 22.657], [2.376, 4.773, 16.817], [1.092, 3.347, 20.323], [10.172, 6.723, 19.052], [1.286, 6.782, 20.334], [3.123, 5.096, 22.717], [0.611, 3.308, 24.097], [7.769, 4.394, 20.844], [8.482, 8.463, 23.062], [9.995, 1.343, 24.384], [3.804, 8.517, 18.893], [10.316, 5.016, 20.977], [4.948, 3.79, 19.788], [7.479, 10.256, 23.06], [3.726, 5.044, 18.575], [10.015, 5.134, 24.437], [3.48, 10.451, 18.359], [5.496, 8.311, 22.279], [7.536, 6.755, 22.07], [3.06, 8.099, 20.772], [4.041, 6.686, 23.777], [4.407, 10.444, 22.964], [5.924, 1.856, 18.254], [3.993, 8.007, 16.971], [8.924, 5.138, 19.322], [5.497, 9.181, 19.873], [5.027, 2.316, 15.595], [0.787, 10.193, 23.99], [7.857, 4.042, 18.015], [9.731, 3.453, 10.137], [1.832, 7.977, 12.435], [0.688, 1.609, 18.691], [7.251, 4.539, 15.221], [3.975, 10.092, 15.604], [5.087, 4.812, 17.036], [10.445, 3.222, 15.589], [8.262, 1.834, 18.94], [9.244, 4.896, 14.311], [0.696, 8.066, 16.275], [2.294, 6.933, 16.282], [3.537, 3.76, 14.814], [7.635, 6.829, 19.117], [5.003, 6.706, 19.029], [6.543, 6.966, 16.805], [10.116, 5.362, 10.591], [4.053, 6.506, 12.651], [0.619, 1.096, 14.381], [1.647, 2.34, 10.683]]}, "structure_after_r2SCAN": {"cell_angstrom": [10.5, 10.5, 30.0], "elements": "O O Si Si Si O O O Si O O Si O O Si O Si O Si Si O O O O O Si O Si O O O O Si O Si Si O O Si O O O O Si O O O O O O Si O O Si O O O O O O Si O Si O Si Si O O O Si Si O O O O O O O Hf O O Hf O Hf O Hf Hf O Hf O Hf Hf O O Hf O O O Hf O O O O O O Hf O O Hf O O Hf O O Hf O Hf O Hf O Hf Hf Hf O Hf O Hf O O O Hf O O O O O O O O O Hf O O Hf O O O O O Pr O O Pr Pr O Sc Pr O O Pr Sc O Pr O", "tags": "11100011100110011011101000011110000000100010011110101111001111101011100022111121112122111221121122212221122111211111211112212211121212112211111211111111111111111111", "positions_angstrom": [[6.249, 0.12, 11.321], [8.516, 8.873, 11.049], [9.793, 8.091, 15.816], [5.177, 0.056, 7.198], [10.236, 8.836, 7.584], [8.065, 0.122, 8.897], [8.916, 8.403, 17.167], [1.968, 10.146, 10.729], [6.362, 3.118, 11.33], [1.141, 4.42, 7.978], [4.697, 5.555, 6.017], [1.301, 3.141, 11.98], [6.505, 7.448, 11.753], [2.021, 5.082, 5.613], [1.091, 3.98, 6.411], [9.544, 9.479, 14.916], [6.41, 0.777, 12.811], [6.965, 6.523, 7.161], [9.056, 9.991, 10.016], [4.78, 5.131, 9.737], [1.036, 6.302, 9.66], [5.476, 10.496, 8.761], [8.166, 6.693, 9.62], [4.266, 1.364, 6.799], [8.49, 2.088, 7.168], [3.159, 6.142, 6.143], [2.283, 10.496, 5.828], [5.486, 0.853, 10.092], [3.288, 7.94, 14.546], [9.402, 0.81, 10.882], [4.806, 6.735, 9.98], [9.384, 10.019, 6.788], [2.674, 8.983, 6.341], [4.204, 9.258, 6.919], [2.622, 1.268, 6.811], [8.585, 3.684, 6.825], [8.774, 4.814, 8.005], [2.877, 6.382, 7.73], [2.41, 1.04, 9.996], [6.706, 0.15, 6.592], [2.934, 7.616, 5.459], [1.292, 8.655, 7.173], [7.924, 3.168, 11.782], [8.154, 0.487, 7.319], [1.854, 2.555, 6.233], [8.932, 6.291, 11.977], [3.229, 4.667, 9.652], [10.313, 2.47, 12.509], [5.579, 4.488, 11.026], [9.471, 7.399, 7.391], [2.804, 6.96, 13.361], [7.084, 4.106, 6.234], [4.156, 8.86, 11.522], [9.27, 2.392, 11.202], [6.289, 2.265, 9.948], [7.925, 0.869, 13.382], [10.009, 3.853, 5.978], [5.543, 4.683, 8.381], [5.784, -0.172, 13.932], [2.548, 10.274, 13.311], [8.01, 7.336, 11.164], [2.208, 5.731, 14.224], [2.632, 9.334, 11.999], [2.164, 1.002, 8.371], [4.909, 7.42, 11.455], [2.068, 5.464, 8.794], [2.265, 2.69, 13.162], [3.959, 1.261, 10.388], [5.692, 2.285, 12.583], [8.352, 6.4, 8.023], [6.032, 5.204, 6.908], [10.206, 9.215, 9.165], [9.776, 3.025, 22.666], [2.27, 9.886, 22.047], [10.332, 1.644, 20.784], [9.027, 6.766, 15.237], [8.057, 8.646, 20.674], [0.181, 3.676, 18.489], [3.712, 8.286, 22.495], [2.774, 4.792, 20.295], [3.0, 2.938, 18.463], [7.679, -0.163, 15.169], [10.354, 8.369, 24.31], [6.208, 3.427, 21.249], [2.3, 1.291, 23.972], [3.481, 1.249, 22.309], [9.367, 8.253, 19.106], [5.463, 5.437, 21.44], [6.736, 3.051, 16.4], [4.53, 3.068, 22.462], [9.087, 1.106, 22.461], [0.903, 0.033, 20.138], [0.804, 8.498, 19.942], [7.211, 4.442, 23.206], [6.335, 10.077, 21.389], [0.867, 4.676, 11.931], [10.167, 6.719, 22.424], [7.613, 7.432, 24.237], [6.338, 6.306, 23.285], [5.079, 1.097, 20.728], [10.281, 9.861, 22.17], [1.905, 3.241, 22.172], [2.381, 8.337, 24.126], [7.466, 1.539, 21.218], [6.494, 8.994, 16.001], [1.027, 6.612, 23.885], [2.124, 6.501, 22.187], [2.551, 1.381, 20.477], [6.483, 7.063, 20.317], [8.098, 1.356, 16.325], [2.293, 4.716, 24.195], [4.464, 1.525, 18.902], [2.412, 1.523, 15.76], [9.617, 10.206, 19.136], [1.394, 2.776, 17.011], [2.663, 6.594, 18.372], [9.12, 4.929, 22.426], [2.585, 4.548, 16.621], [1.378, 3.116, 20.124], [10.443, 6.498, 18.82], [1.551, 6.564, 20.12], [3.424, 4.862, 22.486], [0.912, 3.074, 23.866], [8.058, 4.135, 20.604], [8.783, 8.229, 22.832], [10.296, 1.109, 24.154], [4.087, 8.298, 18.667], [10.606, 4.812, 20.751], [5.185, 3.59, 19.575], [7.78, 10.022, 22.83], [3.974, 4.832, 18.356], [10.317, 4.9, 24.207], [3.813, 10.243, 18.095], [5.797, 8.077, 22.048], [7.838, 6.52, 21.832], [3.36, 7.864, 20.544], [4.342, 6.452, 23.547], [4.708, 10.21, 22.733], [6.264, 1.68, 18.161], [4.244, 7.758, 16.758], [9.175, 4.94, 19.097], [5.775, 8.943, 19.648], [5.248, 2.032, 15.536], [1.088, 9.959, 23.76], [8.097, 3.909, 17.774], [9.745, 3.402, 10.084], [1.908, 7.882, 12.324], [0.975, 1.321, 18.442], [7.441, 4.286, 14.998], [4.132, 9.941, 15.498], [5.303, 4.596, 16.795], [10.643, 3.033, 15.442], [8.603, 1.694, 18.756], [9.457, 4.738, 14.144], [0.854, 7.871, 16.112], [2.476, 6.743, 16.122], [3.731, 3.509, 14.728], [7.893, 6.624, 18.877], [5.273, 6.482, 18.794], [6.752, 6.768, 16.638], [10.103, 5.322, 10.523], [4.145, 6.454, 12.533], [0.722, 0.976, 14.235], [1.645, 2.318, 10.621]]}, "notes_on_the_results": {"known_limit": "Where our DFT code holds a lanthanide's 4f shell in the core, it uses pslibrary's PAW files with an added f projector. That projector was set by agreement with VASP, so a repeat in VASP isn't wholly independent. "}, "run_times": ["melt and quench of 2 cells with the learned potential PET-MAD, 64 runs (164 atoms): 2,229 to 6,141 s each on 4 vCPUs (AMD EPYC, Intel Xeon).", "r²SCAN relaxation in our DFT code, 128 runs (164 atoms): 141 to 1,591 s each on 16 vCPUs (AMD EPYC, Intel Xeon).", "HSE06 single point in our DFT code, 4 runs (164 atoms): 401 to 1,098 s each on 16 vCPUs (AMD EPYC, Intel Xeon)."]}